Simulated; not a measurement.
{"formula": "C11H12ClN3O", "space_group": "P-1", "property": "orbital make-up of the electronic states", "method": {"name": "r²SCAN+rVV10, with Löwdin's projections of the states", "program": "our DFT code", "known_error": "In our tests on 61 crystals, our DFT code and VASP agreed within 0.05 eV on a centre and 1 point on a share nine times in ten, but another choice of orbitals often changes a share by 10 to 60% of itself, and typically moves a centre by 0.1 eV, or by 0.3 for an early metal's d and 0.7 for a metal's p."}, "notes": ["Our DFT code projects the states on free atoms' orbitals, made orthogonal by Löwdin's method, and our own script averages over energy, so counts and shares are approximate.", "A shell's centre is the mean energy of the middle 80% of its filled states, over all its element's atoms, and its marks are the means around their 10% and 90% points. Its count includes its share of the bonds, so a formally empty shell has one too.", "Energies are from the valence-band top, and states are counted down to −12 eV. A shell may have gaps between its marks, so its centre is a mean and needn't be a level. Weight in a distant band can pull a mark far out, and the centre too.", "The shares of the highest filled and the lowest empty state are means over any states that are degenerate with them. Those within 0.3 eV can differ, since a flatter band nearby can outweigh that state.", "The rest of the states lies in shells that aren't named, such as most elements' outer s, or in no orbital, as between the atoms.", "The remaining notes are on the crystal's structure and ground state.", "In a crystal of molecules, the gap in r²SCAN+rVV10 was typically 35 to 45% narrower than by G₀W₀ in our tests."], "caution": "Some of these results are doubtful; see the notes after them.", "values": {"filled_shells": {"C 2p": {"electrons_per_atom": 2.8, "centre_eV": -5.16, "lower_mark_eV": -9.7, "upper_mark_eV": -1.1}, "H 1s": {"electrons_per_atom": 0.6, "centre_eV": -5.93, "lower_mark_eV": -9.8, "upper_mark_eV": -3.4}, "O 2p": {"electrons_per_atom": 5.0, "centre_eV": -3.45, "lower_mark_eV": -7.1, "upper_mark_eV": -1.1}, "N 2p": {"electrons_per_atom": 3.4, "centre_eV": -5.1, "lower_mark_eV": -10.3, "upper_mark_eV": -0.9}, "Cl 3p": {"electrons_per_atom": 5.7, "centre_eV": -0.98, "lower_mark_eV": -1.8, "upper_mark_eV": -0.8}}, "shares_within_0.3_eV_of_the_valence_band_top_percent": {"C 2p": 82, "N 2p": 15, "Cl 3p": 2, "H 1s": 1, "the rest": 1}, "shares_within_0.3_eV_of_the_conduction_band_bottom_percent": {"C 2p": 75, "N 2p": 21, "the rest": 3}, "shares_of_the_highest_filled_state_percent": {"C 2p": 83, "N 2p": 14, "H 1s": 1, "Cl 3p": 1, "the rest": 1}, "shares_of_the_lowest_empty_state_percent": {"C 2p": 75, "N 2p": 22, "the rest": 3}}, "structure": {"cell": {"a": 7.353, "b": 9.016, "c": 8.856, "alpha": 72.01, "beta": 68.93, "gamma": 77.25}, "sites": [["C", "2i", 0.0029, 0.0602, 0.2821], ["C", "2i", 0.0275, 0.0967, 0.6855], ["C", "2i", 0.0705, 0.5309, 0.2028], ["C", "2i", 0.0784, 0.8128, 0.1993], ["C", "2i", 0.1297, 0.3209, 0.5819], ["C", "2i", 0.1348, 0.1254, 0.1324], ["C", "2i", 0.216, 0.8749, 0.0447], ["C", "2i", 0.2377, 0.0357, 0.0149], ["C", "2i", 0.3289, 0.7947, 0.9212], ["C", "2i", 0.4549, 0.871, 0.7735], ["C", "2i", 0.4713, 0.028, 0.7481], ["H", "2i", -0.0142, 0.4384, 0.2936], ["H", "2i", 0.0399, 0.5572, 0.0849], ["H", "2i", 0.0779, 0.8715, 0.6272], ["H", "2i", 0.1644, 0.2457, 0.1016], ["H", "2i", 0.2082, 0.42, 0.5034], ["H", "2i", 0.2273, 0.4938, 0.1827], ["H", "2i", 0.3193, 0.672, 0.9401], ["H", "2i", 0.3424, 0.6164, 0.5982], ["H", "2i", 0.3742, 0.6411, 0.4111], ["H", "2i", 0.3841, 0.2206, 0.8446], ["H", "2i", 0.432, 0.9036, 0.3639], ["H", "2i", 0.4552, 0.1881, 0.3229], ["O", "2i", 0.2948, 0.6837, 0.5067], ["N", "2i", 0.0104, 0.6691, 0.269], ["N", "2i", 0.1569, 0.1835, 0.5495], ["N", "2i", 0.3666, 0.1032, 0.866], ["Cl", "2i", 0.4319, 0.4457, 0.8025]], "relaxed_in": "r²SCAN+rVV10", "starting_structure": "a measured one from the Crystallography Open Database"}, "ground_state": {"method": "r²SCAN+rVV10", "program": "our DFT code", "energy_above_hull_meV_per_atom": 171, "magnetic_order": "none"}, "notes_on_the_results": {"notes": ["What a shell has below the lowest energy that is counted, as in the 2s bands of N, O and F, is left out, so its count can be short. That limit may run through a band here, so the marks and centres of N 2p may depend on it.", "The remaining notes are on the crystal's structure and ground state.", "Its volume ends 5% smaller than in the measured structure from which it began. The calculation leaves out thermal and zero-point expansion."]}, "run_times": {"this_property": ["Our DFT code, r²SCAN+rVV10 single point with density of states (56 atoms, 48 k-points, 392-point k-mesh for the density of states): 1.9 min on 16 vCPUs (AMD EPYC)."]}}